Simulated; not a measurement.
{"material": "amorphous Si₆₂Al₃₂Sr₆ oxide", "family": "silicate glasses and oxynitrides", "design": {"base": "Si", "second": "Al", "second_percent": 32, "third": "Sr", "third_percent": 6, "fourth": null, "fourth_percent": 0, "nitrogen": 0}, "nominal_atomic_percent": {"Al": 11.51, "O": 64.03, "Si": 22.3, "Sr": 2.16}, "method": "The learned potential PET-MAD-S 1.6 cooled 6 melts of about 103 atoms (starting temperature 3800 to 4500 K) at 84 to 99 K/ps, with its pressure corrected to DFT's, to 45% of their starting temperature, and then to 300 K in a few ps. r²SCAN+rVV10 then relaxed each glass's atoms and volume at 0 K. Springs kept the hot anions from pairing. So fast a quench leaves more disorder than a real glass has, and the composition may really crystallise or unmix. VASP then calculated the cells in r²SCAN+rVV10 at one k-point, without spin. A cell counts as relaxed if no force is over 0.15 eV/Å. A learned potential proposes how the ions follow a strain or a field, and directions in which it slides are pinned. That can leave one cell's modulus a fifth too high. The moduli are Voigt's averages, an upper bound. Neighbours are counted within 1.32 times the cation's usual distance to its three nearest anions, and their means are over the cations. The mean bond length averages each kind of bond's median. The formation energy is from the elements' crystals and molecules, whose runs had their own cutoff and k-meshes, with no correction. The electrons' responses are plain r²SCAN's. The spectrum is of independent electrons on a finer mesh, with the empty bands raised by HSE06's shift. Tauc's line is fitted where α is 30,000 to 200,000 per cm, and no gap is given where it ends well below the cells' lowest transitions. The index is at 633 nm, from ε∞ in a finite field, with that spectrum's dispersion.", "check_against_measurements": {"summary": "Against measurements on dense films and bulk glasses of oxides and oxynitrides, this method's mean error, and its root-mean-square error in a change, were: density 1% low and 5% (45 cases); Young's modulus 18% low and 21% (29 cases); index 1% high and 3% (34 cases); dielectric constant κ 3% low and 37% (76 cases); Tauc gap 13% low and 23% (31 cases, and 1 with no value). Over amorphous materials of all sorts, they were 1% high and 2% for 50 bond lengths, and 1% high and 13% for 53 coordination numbers. No formation energy or thermal conductivity was compared.", "properties": {"density": {"bar": "met", "least_change_taken_as_resolved": "12%"}, "Young's modulus": {"bar": "missed, with an error in a change of 21% (23% among films), against a bar of 11% and 64% for predicting no change", "least_change_taken_as_resolved": "26%"}, "refractive index": {"bar": "missed, with an error in a change of 4.1% among films, against a bar of 3.5% and 19% for predicting no change", "least_change_taken_as_resolved": "7%"}, "dielectric constant κ": {"bar": "missed, with an error in a change of 37% (45% among films), against a bar of 15% and 90% for predicting no change", "least_change_taken_as_resolved": "57%"}, "Tauc gap": {"bar": "missed, with an error in a change of 23%, against a bar of 9% and 39% for predicting no change", "least_change_taken_as_resolved": "26%"}, "mean bond length": {"bar": "missed, with an error in a change of 2.7% among films, against a bar of 2% and 22% for predicting no change", "least_change_taken_as_resolved": "4%"}, "mean coordination number": {"bar": "missed, with an error in a change of 13% (15% among films), against a bar of 10% and 69% for predicting no change", "least_change_taken_as_resolved": "17%"}}}, "density_g_per_cm3": {"mean": 2.564, "standard_error": 0.053, "cells": 6}, "youngs_modulus_gpa": {"mean": 70.36, "standard_error": 4.635, "cells": 6}, "refractive_index": {"mean": 1.518, "standard_error": 0.012, "cells": 4}, "static_dielectric_constant": {"mean": 5.307, "standard_error": 0.336, "cells": 4}, "tauc_gap_ev": {"mean": 6.569, "standard_error": 0.115, "cells": 4}, "mean_coordination": {"mean": 4.238, "standard_error": 0.03, "cells": 6}, "mean_bond_length_angstrom": {"mean": 1.773, "standard_error": 0.008, "cells": 6}, "formation_energy_ev_per_atom": {"mean": -3.043, "standard_error": 0.009, "cells": 6}, "reuss_lower_bound_on_youngs_modulus_gpa": 56.793, "neighbours": {"Al": {"O": {"number": 4.153, "median_distance_angstrom": 1.761}}, "O": {"Al": {"number": 0.753, "median_distance_angstrom": 1.761}, "Si": {"number": 1.39, "median_distance_angstrom": 1.624}, "Sr": {"number": 0.237, "median_distance_angstrom": 2.683}}, "Si": {"O": {"number": 4.0, "median_distance_angstrom": 1.624}}, "Sr": {"O": {"number": 7.231, "median_distance_angstrom": 2.683}}}, "spectrum": {"note": "Near and below the gap it includes the defect states that so fast a quench leaves.", "photon_energy_ev": [5.6, 6.1, 6.6, 7.1, 7.6, 8.1, 8.6, 9.1, 9.6], "epsilon_2": [0.001, 0.009, 0.023, 0.07, 0.167, 0.307, 0.491, 0.751, 0.993]}, "notes_on_the_results": {"remarks": ["HSE06's highest filled and lowest empty levels at Γ, which may be a defect's, lie 5.77, 6.00, 5.69, 5.53 eV apart in the cells. It puts the six levels on each side of the gap 1.11 eV further apart, on average, than r²SCAN does.", "Tauc's line is fitted to the cells' mean r²SCAN spectrum of independent electrons, raised by that much, where α is 30,000 to 200,000 cm⁻¹. α first reaches 10,000 cm⁻¹ at 6.90 eV and 100,000 cm⁻¹ at 8.45 eV.", "The cells' own indices are 1.509, 1.492, 1.546, 1.525, and those cells' mean density is 2.508 g/cm³."]}, "run_times": ["melt and quench on the learned potential PET-MAD-S 1.6 (with VASP's single points, to correct its pressure), 6 runs (103 to 105 atoms): 5,933 to 6,843 s each on 4 vCPUs (AMD EPYC).", "r²SCAN+rVV10 relaxation in VASP, 6 runs (103 to 105 atoms): 265 to 1,291 s each on 16 vCPUs (AMD EPYC, Intel Xeon).", "r²SCAN response to a field in VASP, 4 runs (103 atoms): 828 to 1,537 s each on 16 vCPUs (AMD EPYC, Intel Xeon).", "r²SCAN response to a field in VASP (again, by damped steps, as the Born charges had missed their sum rule), 2 runs (103 atoms): 1,850 to 2,104 s each on 16 vCPUs (AMD EPYC).", "r²SCAN+rVV10 force constants in VASP, 4 runs (103 atoms): 561 to 747 s each on 16 vCPUs (AMD EPYC, Intel Xeon).", "r²SCAN+rVV10 elastic constants in VASP, 6 runs (103 to 105 atoms): 858 to 1,340 s each on 16 vCPUs (AMD EPYC, Intel Xeon).", "HSE06 levels in VASP, 4 runs (103 atoms): 147 to 207 s each on 16 vCPUs (AMD EPYC, Intel Xeon).", "r²SCAN optical spectrum in VASP, 4 runs (103 atoms): 450 to 649 s each on 16 vCPUs (AMD EPYC, Intel Xeon)."]}